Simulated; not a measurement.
{"reaction": "HfCp2(OMe)2 → HfCp2(OMe) + OMe", "what": "Loss of OMe from bis(cyclopentadienyl)dimethoxohafnium as a radical, in the gas", "ligands": {"Cp": "cyclopentadienyl", "OMe": "methoxo"}, "about": "Each species is calculated as one uncharged molecule in vacuum, in its lowest form found, whatever its form in a real solid, liquid or vapour. Molecules are chosen to fill series, and some have never been made.", "series": ["Loss of OMe from MCp2(OMe)2 as a radical, in the gas", "Loss of X from HfCp2X2 as a radical, in the gas", "Loss of OMe from Hf(OMe)ₙCp₄₋ₙ as a radical, in the gas"], "method": {"program": "The DFT code, in Gaussian basis sets, with all electrons and scalar relativity (X2C).", "structures": "Shapes, conformers and spins were searched with the learned potential OrbMol-v2. The lowest few of each spin were then relaxed in PBE0-D3(BJ), which also gave the harmonic vibrations. That used x2c-TZVPPall on C and H, and the energies' basis on other atoms.", "energies": "Single points on those structures, each with a search for lower electronic states, in x2c-TZVPPall (quadruple zeta from K on) with added diffuse functions, and with no counterpoise correction. Open shells are unrestricted, and so is a singlet where that lowers it. Each species has the spin that is lowest in ωB97M-V, which is the main method. ωB97M(2) is a double hybrid. Its second-order term can fail badly for a partly filled d shell, above all in the first row.", "CCSD(T)": "On restricted Hartree–Fock orbitals, in x2c-TZVPPall, plus MP2's change on going to x2c-QZVPPall with added diffuse functions. Hf to Hg instead have cc-pwCVTZ-PP and cc-pwCVQZ-PP, with core potentials. The valence is correlated, with any shells just under it, and the rest is frozen. It isn't extrapolated to a complete basis.", "thermal_terms": "An ideal gas at 1 bar, of rigid rotors with PBE0-D3(BJ)'s unscaled harmonic vibrations. The entropy of modes under about 100 cm⁻¹ is damped by Grimme's formula. Only one conformer counts, so entropies and free energies of floppy molecules are rough. All the methods share these terms, and the spin–orbit shift.", "charges_and_bond_orders": "Intrinsic charges and spin populations come from the DFT code's own form of intrinsic atomic orbitals, and bond orders are Wiberg–Mayer indices in similar orbitals.", "spin_orbit_coupling": "Its shift is that of self-consistent two-component PBE0, in a triple-zeta basis with spin–orbit core potentials on heavy atoms. A light degenerate radical has its first-order lowering instead, and a free F, Cl or Br atom has its hydride's shift plus that lowering (an atom's from the DFT code's built-in PBE atom)."}, "check_against_measurements": "This reaction counts as unchecked, as the check had too few cases like it. On 30 measured transition metals' bond enthalpies (nearly all to F, Cl or methyl, and none of them to Zr or Hf), ωB97M-V is off by a mean of 18 kJ/mol (4.8%), and passes the marks that were set beforehand.", "check_of_the_search": "Of 139 random reactions that were searched again, with 2.5 times the effort and other random starts, 0 of 263 species and 2 of 32 saddles came out over 4 kJ/mol lower. The largest fall in a barrier was 41 kJ/mol (13%). The reaction enthalpies moved by a mean of 0.1 kJ/mol (0.04%). That leaves out 1 whose repeat hadn't ended.", "products_less_reactants": {"enthalpy_at_298_K_kJ_per_mol": {"ωB97M-V": 414.2, "PBE0-D3(BJ)": 392.5, "r²SCAN-D4": 394.7, "ωB97M(2)": 419.4, "CCSD(T)": 427.1}, "agreement": "The 5 values agree on its sign. They span 35 kJ/mol, or 8% of ωB97M-V's.", "its_parts_kJ_per_mol": {"ωB97M-V electronic energy": 429.0, "spin–orbit shift": -0.8, "PBE0-D3(BJ) zero-point energy": -15.3, "heating to 298 K": 1.3}, "PBE0-D3(BJ)_entropy_at_298_K_J_per_mol_K": 174, "ωB97M-V_Gibbs_energy_at_1_bar_kJ_per_mol": {"298 K": 362, "500 K": 326, "700 K": 290}, "D3(BJ)_dispersion's_part_of_PBE0's_value_kJ_per_mol": 15.7}, "the_broken_bond_in_PBE0-D3(BJ)": {"ligand": "OMe", "distances_Å": {"Hf–O": 1.953}, "bond_order": 0.93, "relaxed_force_constant_N_per_m": 239, "ligand's_intrinsic_charge_e": -0.39, "ligand's_Bader_charge_e": -0.67, "electronic_energy_to_part_the_unrelaxed_fragments_kJ_per_mol": 460, "their_relaxation_afterwards_kJ_per_mol": {"the rest": -49, "the ligand": -4}}, "ceilings_on_the_rate": {"method": "A rough ceiling, as no path was searched: the equilibrium constant, times the rate at which the two products would rejoin if every collision of hard spheres 5 Å across did so, and at most kT/h. A barrier to rejoining, a change of spin or the need to line up makes the real rate lower, perhaps by powers of ten. It's the forward rate alone, in the high-pressure limit, so a small molecule at a reactor's pressure can be far slower, and a surface far faster. The rates aren't checked against measurements, and an error of 10 kJ/mol changes one 8-fold at 300 °C. The methods share their entropies, whose error can be tenfold too, and isn't in the spread.", "200 °C": {"log10_of_the_rate_per_s": {"ωB97M-V": -26.7, "PBE0-D3(BJ)": -24.3, "r²SCAN-D4": -24.5, "ωB97M(2)": -27.3, "CCSD(T)": -28.1}, "spread_across_methods_in_powers_of_ten": 3.8, "in_ωB97M-V": {"set_by": "the products' parting", "ΔH_kJ_per_mol": 413, "log10_of_the_prefactor_of_exp(−ΔH/RT)_per_s": 18.9}}, "300 °C": {"log10_of_the_rate_per_s": {"ωB97M-V": -18.7, "PBE0-D3(BJ)": -16.7, "r²SCAN-D4": -16.9, "ωB97M(2)": -19.2, "CCSD(T)": -19.9}, "spread_across_methods_in_powers_of_ten": 3.2, "in_ωB97M-V": {"set_by": "the products' parting", "ΔH_kJ_per_mol": 412, "log10_of_the_prefactor_of_exp(−ΔH/RT)_per_s": 18.9}}, "400 °C": {"log10_of_the_rate_per_s": {"ωB97M-V": -13.1, "PBE0-D3(BJ)": -11.4, "r²SCAN-D4": -11.6, "ωB97M(2)": -13.5, "CCSD(T)": -14.1}, "spread_across_methods_in_powers_of_ten": 2.7, "in_ωB97M-V": {"set_by": "the products' parting", "ΔH_kJ_per_mol": 411, "log10_of_the_prefactor_of_exp(−ΔH/RT)_per_s": 18.8}}}, "species": [{"species": "HfCp2(OMe)2", "name": "bis(cyclopentadienyl)dimethoxohafnium", "formula": "C12H16HfO2", "spin": "singlet", "starts_relaxed": {"by the learned potential": 32, "by DFT, until clearly higher": 2}, "in_PBE0-D3(BJ)": {"bonds_to_the_centre": [{"ligand": "Cp", "count": 2, "binds": "by 5 of its 5 possible donor atoms", "distances_Å": {"Hf–C": [2.526, 2.539, 2.539, 2.542, 2.547]}, "sum_of_those_bonds'_orders": 1.11, "ligand's_intrinsic_charge_e": -0.33}, {"ligand": "OMe", "count": 2, "distances_Å": {"Hf–O": 1.953}, "bond_order": 0.93, "relaxed_force_constant_N_per_m": 239, "ligand's_intrinsic_charge_e": -0.39}], "angles_degrees": {"Cp–Hf–Cp": [128], "Cp–Hf–O": [105, 107], "O–Hf–O": [100]}, "centre's_charge_e": {"intrinsic": 1.44, "Bader": 2.43}, "dipole_moment_D": 0.66, "highest_filled_level_eV": -6.36, "orbital_gap_eV": 6.13, "zero_point_energy_kJ_per_mol": 660.7, "entropy_at_298_K_J_per_mol_K": 548, "strongest_harmonic_infrared_bands_[cm⁻¹,km/mol]": [[816, 350], [1174, 160], [1200, 309], [1218, 303], [2977, 264]], "atoms_Å": "Hf 0.000 0.000 0.000; C 1.618 1.731 -0.914; C 0.508 1.750 -1.772; C 0.454 0.506 -2.446; C 1.541 -0.270 -2.010; C 2.251 0.469 -1.045; H 1.930 2.532 -0.262; H -0.198 2.560 -1.879; H -0.299 0.201 -3.156; H 1.746 -1.287 -2.302; H 3.137 0.144 -0.523; C 0.297 1.482 2.024; C -0.894 0.767 2.258; C -0.569 -0.592 2.402; C 0.836 -0.719 2.290; C 1.371 0.559 2.063; H 0.377 2.547 1.872; H -1.889 1.180 2.246; H -1.270 -1.398 2.553; H 1.395 -1.641 2.342; H 2.415 0.795 1.934; C -2.757 0.693 -1.432; O -1.852 0.463 -0.413; H -3.041 -0.242 -1.932; H -3.672 1.151 -1.038; H -2.352 1.368 -2.198; C -0.446 -3.145 0.201; O -0.057 -1.925 -0.321; H -0.130 -3.265 1.247; H -0.004 -3.968 -0.373; H -1.536 -3.264 0.170"}}, {"species": "HfCp2(OMe)", "name": "bis(cyclopentadienyl)(methoxo)hafnium", "formula": "C11H13HfO", "spin": "doublet", "⟨S²⟩_in_ωB97M-V": 0.752, "starts_relaxed": {"by the learned potential": 32, "by DFT, until clearly higher": 2}, "in_PBE0-D3(BJ)": {"bonds_to_the_centre": [{"ligand": "Cp", "count": 1, "binds": "by 5 of its 5 possible donor atoms", "distances_Å": {"Hf–C": [2.465, 2.466, 2.466, 2.512, 2.513]}, "sum_of_those_bonds'_orders": 1.28, "ligand's_intrinsic_charge_e": -0.35}, {"ligand": "Cp", "count": 1, "binds": "by 5 of its 5 possible donor atoms", "distances_Å": {"Hf–C": [2.451, 2.471, 2.472, 2.538, 2.539]}, "sum_of_those_bonds'_orders": 1.25, "ligand's_intrinsic_charge_e": -0.36}, {"ligand": "OMe", "count": 1, "distances_Å": {"Hf–O": 1.934}, "bond_order": 1.0, "relaxed_force_constant_N_per_m": 316, "ligand's_intrinsic_charge_e": -0.35}], "angles_degrees": {"Cp–Hf–Cp": [133], "Cp–Hf–O": [111, 115]}, "centre's_charge_e": {"intrinsic": 1.06, "Bader": 1.92}, "centre's_intrinsic_spin_population": 0.92, "dipole_moment_D": 0.59, "highest_filled_level_eV": -3.99, "orbital_gap_eV": 3.0, "zero_point_energy_kJ_per_mol": 549.9, "entropy_at_298_K_J_per_mol_K": 489, "strongest_harmonic_infrared_bands_[cm⁻¹,km/mol]": [[795, 170], [818, 84], [1219, 405], [2981, 130], [3040, 65]], "atoms_Å": "Hf 0.000 0.000 0.000; C 0.041 -1.258 2.174; C 1.339 -1.302 1.610; C 1.853 0.017 1.625; C 0.855 0.877 2.140; C -0.255 0.073 2.498; H -0.626 -2.100 2.286; H 1.864 -2.189 1.292; H 2.830 0.317 1.282; H 0.947 1.941 2.298; H -1.189 0.434 2.903; C -0.158 0.534 -2.386; C 0.332 1.704 -1.760; C 1.644 1.427 -1.306; C 1.949 0.095 -1.624; C 0.830 -0.473 -2.279; H -1.140 0.412 -2.815; H -0.178 2.651 -1.686; H 2.286 2.117 -0.779; H 2.866 -0.421 -1.385; H 0.766 -1.476 -2.672; C -3.101 -0.786 0.440; O -1.891 -0.392 -0.100; H -3.848 0.009 0.338; H -3.486 -1.674 -0.075; H -3.011 -1.029 1.508"}}, {"species": "OMe", "name": "methoxyl radical", "formula": "CH3O", "smiles": "C[O]", "spin": "doublet", "⟨S²⟩_in_ωB97M-V": 0.754}], "run_times": ["search over shapes, conformers and spins, with the learned potential OrbMol-v2, 3 runs (5 to 31 atoms): 16 to 363 s each on 4 vCPUs (AMD EPYC).", "PBE0-D3(BJ) relaxations and vibrations, in the DFT code, 2 runs (26 to 31 atoms): 747 to 893 s each on 16 vCPUs (AMD EPYC).", "single points in four functionals, with PBE0's charges and bond orders, in the DFT code, 2 runs (26 to 31 atoms): 269 to 315 s each on 16 vCPUs (AMD EPYC).", "PBE0-D3(BJ) relaxations and vibrations, in the DFT code (5 atoms): 26 s on 4 vCPUs (AMD EPYC).", "single points in four functionals, with PBE0's charges and bond orders, in the DFT code (5 atoms): 17 s on 4 vCPUs (AMD EPYC).", "PBE0 single points without and with spin–orbit coupling, in the DFT code (31 atoms): 36 s on 16 vCPUs (AMD EPYC).", "CCSD(T) in a triple-zeta basis, and MP2 in a quadruple-zeta one, in the DFT code, 2 runs (26 to 31 atoms): 125 to 180 s each on one H200.", "PBE0 single points without and with spin–orbit coupling, in the DFT code (26 atoms): 315 s on 8 vCPUs (AMD EPYC).", "PBE0 single points without and with spin–orbit coupling, in the DFT code (5 atoms): 7 s on 4 vCPUs (AMD EPYC).", "CCSD(T) in a triple-zeta basis, and MP2 in a quadruple-zeta one, in the DFT code (5 atoms): 16 s on 4 vCPUs (AMD EPYC).", "PBE0-D3(BJ) single points of the two unrelaxed fragments, in the DFT code (26 atoms): 60 s on 8 vCPUs (AMD EPYC)."]}